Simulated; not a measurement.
{"property": "formation energy and charge levels of a defect in a 2D semiconductor or insulator", "host": "monolayer GaS (GaSe type)", "formula": "GaS", "defect": "Be on a site of Ga", "symbol": "Be_Ga", "series": ["Atoms on a site of Ga, in monolayer GaS, with what is put in changing", "Monolayers with Be on the site of a cation, with the host changing"], "method": "Plane-wave PAW DFT in our DFT code, on a free-standing monolayer that repeats only in its plane, with no symmetry and no vibrations. r²SCAN+rVV10 made 54 rough relaxations in a cell of 48 sites at one k-point, from different sites, remade bonds, random moves and net spins, and from the lowest neutral shapes among 120 relaxations in a learned potential. The search had no starts from the learned potential PET-MAD. In 3,051 other cases its starts gave a neutral form over 0.1 eV (4% of a typical gap) below the other first starts' in 1.0%, and such a form of another defect in 2.4%. That test covered only neutral states. r²SCAN+rVV10 relaxed the lowest few at each charge in the main cell of 144 sites at Γ, and HSE06, which has no dispersion here, relaxed the lowest few of those, and each charge's shape at the next. r²SCAN+rVV10 also tried HSE06's lowest. rev-vdW-DF2 relaxed only r²SCAN+rVV10's lowest, or failing that HSE06's. Each of these three functionals has its own lattice, which is held. Forces were brought under 0.025 eV/Å. The charges from −2 to +2 were tried. The screened hybrid is a single point on HSE06's structure. It is r²SCAN with a share of exact exchange that follows the sheet's calculated screening, from 15% at short range to 100% at long range. Spin–orbit coupling is only in the values that name it, which are single points with any moment along the normal. Each listed charge's lowest state in the main cell was tested by our DFT code's search for lower electronic states. A charged cell is corrected to a lone defect by our own form of the dielectric-slab correction (after Komsa and others, Phys. Rev. X 4, 031044), with r²SCAN+rVV10's static polarisabilities and the far atoms' potentials.", "lab_check_and_known_error": "This kind missed its lab check for levels, sites and ionisation energies, and passed it for the type of doping. The levels were measured by tunnelling in Mo and W dichalcogenides on substrates, while these sheets are free, and are themselves uncertain by 0.1 to 0.35 eV. With spin–orbit shifts added, HSE06's one-electron levels missed 21 measured depths by 0.30 eV on average (14% of the gap, against a mark of 10%), mostly by being shallower, and ordered 87% of clearly different pairs rightly. Its charge transition levels missed 12 by 0.29 eV (15%), the screened hybrid's by 0.27 (14%), and both ordered only 55% rightly. HSE06 had the measured type of doping in 24 of 26 cases, and the site, shape or spin in 10 of 14, some of them measured on thicker crystals, and two hosts' ionisation energies missed by 3% on average. Before doubtful measurements were set aside those were 25 of 29, 10 of 15 and, for three hosts, 6%. No formation energy was checked against a measurement. In r²SCAN+rVV10, and mostly in Mo and W dichalcogenides, a cell about twice as large moved formation energies and levels by 0.02 eV on average (under 1% of the mean energy or gap), though a shallow carrier's can move by 0.2. In that functional VASP repeated 49 formation energies to 0.02 eV on average (0.7% of their mean size), and 99 levels to under 0.01 eV (0.3% of the gap). In 59 cases from across this kind, a search with three times the starts found an HSE06 state that was over 0.1 eV lower (4% of a typical gap) at 10 of 195 charges, by up to 0.85 eV, though at none in a Mo or W dichalcogenide.", "definitions": "A defect counts as named while its guests stay near their sites and no other atom leaves its own by most of a bond. Other defects of the same atoms, such as swaps, weren't searched in full. Charge transition levels are thermodynamic, between the lowest shapes and spins found at each charge, and include the weakly screened energy of charging a sheet in vacuum. Of the band gaps, only the screened hybrid's and G₀W₀'s have that energy too, so a level just beyond another method's edge (a negative depth) can be inside a free sheet's gap. The screened hybrid's depths can be a few tenths of an eV too large, as its gap is mostly wider than G₀W₀'s and lacks spin–orbit coupling. A substrate or a dielectric would narrow the gap, and make donors and acceptors shallower. A carrier spreads over the cell if its mean weight on the outer half of the atoms is over 60% of that on all. A charge that is only such a carrier isn't counted, and a method that doesn't hold a charge has no value for its levels. A defect that is positive at mid-gap acts as a donor, and one that is negative as an acceptor, while a neutral one may still be a deep trap. There two charges are given where a level lies within 0.1 eV, and a neutral defect's spread carrier counts as given up. The screening length is 2π times the in-plane polarisability. One-electron levels are Kohn–Sham eigenvalues above that method's valence band, aligned by the far atoms with no charge correction. They're among the ten bands on either side of the last filled one, less those that spread over the cell. Without spin or spin–orbit coupling each holds two electrons. HSE06's solid reservoirs have r²SCAN+rVV10's cells, which are scaled to its own minimum unless they hold layers, chains or molecules. In a limit that is rich in one of the host's elements, the monolayer sets the other's, and no further compound is considered. A method in which the monolayer is unstable against its elements has no such limits. Heights count from the bent sheet, and nearest atoms are in Å from the defect's middle, with z along the normal. Moments are Hirshfeld's. A small v is a vacancy.", "notes": ["At the charge +2, r²SCAN+rVV10 didn't hold a further hole at the defect.", "At the charge -2, r²SCAN+rVV10 didn't hold a further electron at the defect."], "host_values": {"lattice_constants_Å": {"HSE06": [3.598], "r²SCAN+rVV10": [3.577], "rev-vdW-DF2": [3.61]}, "bonds_in_HSE06_Å": {"Ga–S": [2.33], "Ga–Ga": [2.46]}, "band_gap_eV": {"HSE06": 3.24, "screened hybrid": 4.29, "r²SCAN+rVV10": 2.81, "rev-vdW-DF2": 2.43, "r²SCAN+rVV10 with spin–orbit coupling": 2.8, "G₀W₀ from r²SCAN, on HSE06's structure": 4.25}, "valence_band_from_the_vacuum_eV": {"HSE06": -6.78, "screened hybrid": -7.34, "r²SCAN+rVV10": -6.49, "rev-vdW-DF2": -6.45, "r²SCAN+rVV10 with spin–orbit coupling": -6.49}, "static_screening_length_in_r²SCAN+rVV10_Å": 32.8, "carriers_trapped_by_the_perfect_sheet": {"about": "In the same cells and methods, the sheet with no defect was searched for a pair of holes or of electrons that traps itself, from joined atoms and broken bonds, and in HSE06 for a single carrier, from a few distortions. A positive depth means that they are lower trapped than in the band, and a negative one that the state is metastable. No barrier to trapping was calculated, and none of this was checked against a measurement.", "states": [{"carriers": "two electrons", "structure_in_HSE06": "Of the host's atoms, these have drawn together: Ga–Ga from 4.36 to 2.71 Å. Of the host's atoms, these have drawn apart: Ga–S from 2.33 to 3.26 Å and Ga–S from 2.33 to 3.27 Å.", "transition": "(0/-2)", "below_the_conduction_band_eV": {"HSE06": -0.64, "screened hybrid": -0.13, "r²SCAN+rVV10": -0.77}}, {"carriers": "a hole", "structure_in_HSE06": "No bond is made or broken. The largest moment is 0.12 μB, on Ga.", "transition": "(+1/0)", "above_the_valence_band_eV": {"HSE06": -0.27, "screened hybrid": 0.25}}, {"carriers": "two holes", "structure_in_HSE06": "Of the host's atoms, these have drawn apart: Ga–Ga from 2.46 to 4.32 Å.", "transition": "(+2/0)", "above_the_valence_band_eV": {"HSE06": -0.43, "screened hybrid": 0.01, "r²SCAN+rVV10": -0.83}}]}, "formation_energy_eV_per_formula_unit": {"HSE06": -1.55, "r²SCAN+rVV10": -1.46, "rev-vdW-DF2": -1.28}}, "formation_energy_when_neutral_eV": {"from hcp Be and solid Ga (Cmce)": {"HSE06": 0.75, "r²SCAN+rVV10": 0.67, "rev-vdW-DF2": 0.56}, "on the two limits": "They are lower bounds, since a guest's own compounds with the host's elements may form first, which can raise them by several eV.", "Ga-rich, with Be from hcp Be": {"HSE06": 0.75, "r²SCAN+rVV10": 0.67, "rev-vdW-DF2": 0.56}, "S-rich, with Be from hcp Be": {"HSE06": -0.8, "r²SCAN+rVV10": -0.79, "rev-vdW-DF2": -0.72}}, "charge_with_the_Fermi_level_at_mid_gap": {"HSE06": "-1", "screened hybrid": "-1", "r²SCAN+rVV10": "-1", "rev-vdW-DF2": "-1"}, "charges_stable_within_the_gap": {"HSE06": [1, 0, -1], "screened hybrid": [1, 0, -1]}, "charge_transition_levels": [{"transition": "(+1/0)", "from_the_vacuum_eV": {"HSE06": -5.73, "screened hybrid": -5.89, "r²SCAN+rVV10": -5.93, "rev-vdW-DF2": -5.99, "r²SCAN+rVV10 with spin–orbit coupling": -5.93}, "above_the_valence_band_eV": {"HSE06": 1.04, "screened hybrid": 1.45, "r²SCAN+rVV10": 0.56, "rev-vdW-DF2": 0.46, "r²SCAN+rVV10 with spin–orbit coupling": 0.56}, "below_the_conduction_band_eV": {"HSE06": 2.2, "screened hybrid": 2.84, "r²SCAN+rVV10": 2.25, "rev-vdW-DF2": 1.97, "r²SCAN+rVV10 with spin–orbit coupling": 2.25}}, {"transition": "(0/-1)", "from_the_vacuum_eV": {"HSE06": -5.34, "screened hybrid": -5.34, "r²SCAN+rVV10": -5.33, "rev-vdW-DF2": -5.47, "r²SCAN+rVV10 with spin–orbit coupling": -5.33}, "above_the_valence_band_eV": {"HSE06": 1.43, "screened hybrid": 1.99, "r²SCAN+rVV10": 1.17, "rev-vdW-DF2": 0.97, "r²SCAN+rVV10 with spin–orbit coupling": 1.17}, "below_the_conduction_band_eV": {"HSE06": 1.8, "screened hybrid": 2.3, "r²SCAN+rVV10": 1.64, "rev-vdW-DF2": 1.46, "r²SCAN+rVV10 with spin–orbit coupling": 1.64}}], "agreement_of_the_methods": "HSE06, r²SCAN+rVV10 and rev-vdW-DF2 agree on the sign of the formation energy from the elements, and span 0.19 eV, or 25% of the largest. HSE06, screened hybrid, r²SCAN+rVV10 and rev-vdW-DF2 agree on its charge at mid-gap. From the vacuum, the 4 functionals' (+1/0) levels span 0.26 eV, or 8% of HSE06's gap. From the vacuum, the 4 functionals' (0/-1) levels span 0.14 eV, or 4% of HSE06's gap.", "states": [{"charge": 1, "method": "HSE06", "net_spin_μB": 0, "structure": "One Be lies 0.89 Å outwards from a site of Ga, with 3 S at 2.02 Å. From it, that site's other neighbours are 1 Ga at 4.15 Å.", "Bader_charges_e": ["Be +1.66"], "one_electron_levels_in_the_gap_eV": {"HSE06": ["2.82: empty, 58% on Ga, 36% on S, 7% on Be", "3.03: empty, 51% on Ga, 48% on S"], "r²SCAN+rVV10 with spin–orbit coupling": ["2.19 (×2): empty", "2.56 (×2): empty"]}, "charge_correction_eV": 0.8, "nearest_atoms": ["Be 0.00 0.00 2.02", "S 0.00 2.01 2.20", "S 1.74 -1.01 2.19", "S -1.74 -1.00 2.19", "Ga 0.00 0.00 -2.12", "Ga -1.83 3.09 1.24", "Ga -1.77 -3.13 1.24", "Ga -3.59 0.03 1.24", "Ga 1.82 3.09 1.24", "Ga 1.76 -3.13 1.24", "Ga 3.59 0.03 1.24"]}, {"charge": 0, "method": "HSE06", "net_spin_μB": 1, "structure": "One Be lies 0.38 Å outwards from a site of Ga, with 3 S at 2.06 Å. From it, that site's other neighbours are 1 Ga at 2.79 Å.", "largest_moments_μB": ["Ga 0.36", "Be 0.11", "S 0.10", "S 0.10", "S 0.10", "S 0.06", "S 0.06"], "Bader_charges_e": ["Be +1.59"], "one_electron_levels_in_the_gap_eV": {"HSE06": ["0.41: up, filled, 57% on S, 34% on Ga, 8% on Be", "0.01 (×2): down, filled, 65% on S, 35% on Ga", "1.83: down, empty, 46% on S, 40% on Ga, 14% on Be"], "r²SCAN+rVV10 with spin–orbit coupling": ["0.01 (×2): filled", "0.35: filled", "1.25: empty"]}, "nearest_atoms": ["Be 0.00 0.00 1.60", "S 0.00 1.98 2.16", "S -1.72 -0.99 2.16", "S 1.72 -0.99 2.16", "Ga 0.00 0.00 -1.20", "Ga -1.81 3.09 1.22", "Ga 1.81 3.09 1.22", "Ga -1.77 -3.12 1.22", "Ga -3.59 0.02 1.22", "Ga 1.77 -3.12 1.22", "Ga 3.59 0.02 1.22"]}, {"charge": -1, "method": "HSE06", "net_spin_μB": 0, "structure": "One Be lies 0.16 Å outwards from a site of Ga, with 3 S at 2.14 Å and 1 Ga at 2.34 Å.", "Bader_charges_e": ["Be +1.59"], "one_electron_levels_in_the_gap_eV": {"HSE06": ["0.14 (×2): filled, 64% on S, 36% on Ga", "0.57: filled, 57% on S, 31% on Ga, 12% on Be"], "r²SCAN+rVV10 with spin–orbit coupling": ["0.14 (×4): filled", "0.57 (×2): filled"]}, "charge_correction_eV": 0.79, "nearest_atoms": ["Be 0.00 0.00 1.39", "S 0.00 1.96 2.24", "S -1.70 -0.98 2.23", "S 1.70 -0.98 2.24", "Ga 0.00 0.00 -0.95", "Ga -1.76 3.06 1.22", "Ga 1.76 3.06 1.22", "Ga -1.77 -3.05 1.22", "Ga -3.53 -0.01 1.21", "Ga 1.77 -3.05 1.22", "Ga 3.53 -0.01 1.22"]}], "run_times": ["r²SCAN+rVV10 single point in our DFT code (48 atoms): 14 s on 4 vCPUs (AMD EPYC).", "r²SCAN+rVV10 rough relaxations of the search, up to eight in turn, in our DFT code, 15 runs (48 atoms): 42 to 929 s each on 4 vCPUs (AMD EPYC 9755).", "relaxations with a learned potential, and not DFT (48 atoms): 2 s on one shared H100.", "r²SCAN+rVV10 single point in our DFT code, 5 runs (144 atoms): 38 to 214 s each on 16 vCPUs (AMD EPYC, AMD EPYC 9755, Intel Xeon Platinum 8488C).", "r²SCAN+rVV10 relaxation in our DFT code, 6 runs (144 atoms): 135 to 402 s each on 16 vCPUs (AMD EPYC 9755, Intel Xeon 6975P-C, Intel Xeon Platinum 8375C).", "HSE06 single point in our DFT code (144 atoms): 14 s on one H200.", "HSE06 relaxation in our DFT code, 7 runs (144 atoms): 14 to 41 s each on one H100.", "HSE06 search for a lower electronic state in our DFT code, 3 runs (144 atoms): 34 to 55 s each on one H100.", "r²SCAN+rVV10 search for a lower electronic state in our DFT code, 3 runs (144 atoms): 199 to 391 s each on 16 vCPUs (AMD EPYC 9755, Intel Xeon 6975P-C).", "screened hybrid single point in our DFT code (144 atoms): 35 s on one H200.", "screened hybrid single point with a search for a lower electronic state in our DFT code, 3 runs (144 atoms): 53 to 103 s each on one H100.", "rev-vdW-DF2 single point in our DFT code (144 atoms): 43 s on 16 vCPUs (AMD EPYC).", "rev-vdW-DF2 relaxation with a search for a lower electronic state in our DFT code, 3 runs (144 atoms): 94 to 314 s each on 16 vCPUs (AMD EPYC 9755, Intel Xeon 6975P-C).", "r²SCAN+rVV10 spin–orbit single point in our DFT code (144 atoms): 12 s on one H200.", "r²SCAN+rVV10 spin–orbit single point with a search for a lower electronic state in our DFT code, 3 runs (144 atoms): 14 to 32 s each on one H100."]}